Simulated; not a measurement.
{"formula": "CeNbN3", "space_group": "P2_1/m", "property": "spin–orbit splittings at the band edges", "method": {"name": "r²SCAN with spin–orbit coupling", "program": "dft", "known_error": "In our tests on 11 semiconductors with no atom heavier than tellurium, r²SCAN's split-off energies were typically 5% under the measured ones (in Carrier and Wei, arXiv:cond-mat/0403409), while its gaps are usually too narrow, and its spin splittings have had only one test against measurement (Sakano et al., arXiv:1205.3005)."}, "notes": ["The bands, and so the gap, were made self-consistent with spin–orbit coupling, with no atom moved.", "The crystal has an inversion, which with time reversal keeps every level twofold, so no band's spins are split.", "Coordinates of k are in the reciprocal axes of the conventional cell.", "The remaining notes are on the crystal's structure and ground state.", "The gap in r²SCAN is typically 20 to 30% too narrow, by our tests."], "caution": "The crystal's structure or ground state is in some doubt; see the notes after the results.", "structure": {"cell": {"a": 5.557, "b": 3.806, "c": 7.649, "beta": 105.45}, "sites": [["Ce", "2e", 0.2155, 0.25, 0.3733], ["Nb", "2e", 0.4148, 0.25, 0.8289], ["N", "2e", 0.0876, 0.25, 0.6753], ["N", "2e", 0.4363, 0.25, 0.1131], ["N", "2e", 0.5675, 0.25, 0.6249]], "relaxed_in": "r²SCAN", "starting_structure": "a calculated one, made by putting other elements into a structure from the Materials Project or the Crystallography Open Database and relaxing it with the learned potential PET-OMat"}, "values": {"r²SCAN_gap_without_the_coupling_eV": 1.27, "r²SCAN_gap_with_the_coupling_eV": 1.22, "valence_top_at": "near k = (0.5, 0.19, −0.5)", "conduction_bottom_at": "Γ", "valence_spin_splitting_meV": 0, "valence_spin_splitting_coefficient_α_eV_Å": 0, "conduction_spin_splitting_meV": 0, "conduction_spin_splitting_coefficient_α_eV_Å": 0}, "ground_state": {"method": "r²SCAN", "program": "dft", "energy_above_hull_meV_per_atom": 30, "magnetic_order": "none"}, "notes_on_the_results": {"notes": ["Without the coupling, neither edge is a threefold level that lies clear of the other bands, so no split-off energy is given.", "The remaining notes are on the crystal's structure and ground state.", "The crystal lies 30 meV per atom above another structure of this formula, one from our own calculations in space group Pnma."]}, "run_times": {"this_property": ["r²SCAN+SOC single point with band energies (10 atoms, 60 k-points, with a search for the band edges over many further k-points): 10 s on 16 vCPUs (AMD EPYC)."]}}